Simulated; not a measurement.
{"formula": "Ta2MoS6", "space_group": "Cm", "property": "orbital make-up of the electronic states", "method": {"name": "r²SCAN+rVV10, with Löwdin's projections of the states", "program": "our DFT code", "known_error": "In our tests on 61 crystals, our DFT code and VASP agreed within 0.05 eV on a centre and 1 point on a share nine times in ten, but another choice of orbitals often changes a share by 10 to 60% of itself, and typically moves a centre by 0.1 eV, or by 0.3 for an early metal's d and 0.7 for a metal's p."}, "notes": ["Our DFT code projects the states on free atoms' orbitals, made orthogonal by Löwdin's method, and our own script averages over energy, so counts and shares are approximate.", "A shell's centre is the mean energy of the middle 80% of its filled states, over all its element's atoms, and its marks are the means around their 10% and 90% points. Its count includes its share of the bonds, so a formally empty shell has one too.", "Energies are from the Fermi level, and states are counted down to −17 eV. A shell may have gaps between its marks, so its centre is a mean and needn't be a level. Weight in a distant band can pull a mark far out, and the centre too.", "Densities of states are of both spins, and are converged to about 5%, except beside narrow peaks and in dips. Those at the Fermi level are averaged over about 0.1 eV, so beside a steep edge they take in its tail.", "The rest of the states lies in shells that aren't named, such as most elements' outer s, or in no orbital, as between the atoms. Most metals' empty p shells aren't projected on, so their neighbours' counts and shares take in part of that weight.", "These states are calculated without spin–orbit coupling, which would split Ta 5d."], "caution": "The crystal's structure or ground state is in some doubt; see the notes after the results.", "values": {"filled_shells": {"Ta 5d": {"electrons_per_atom": 3.8, "centre_eV": null, "lower_mark_eV": null, "upper_mark_eV": -0.3}, "Mo 4d": {"electrons_per_atom": 5.1, "centre_eV": -2.98, "lower_mark_eV": null, "upper_mark_eV": -0.3}, "S 3p": {"electrons_per_atom": 4.4, "centre_eV": -3.19, "lower_mark_eV": -5.4, "upper_mark_eV": -1.2}}, "states_at_the_fermi_level_per_eV_per_atom": 0.42, "mean_states_per_eV_per_atom_in_ranges_from_the_fermi_level": {"−1.5 to 0 eV": 0.53, "−0.3 to 0 eV": 0.61, "0 to 0.3 eV": 0.39, "0 to 1.5 eV": 0.15}, "shares_at_the_fermi_level_percent": {"Ta 5d": 44, "Mo 4d": 28, "S 3p": 23, "the rest": 5}, "states_at_the_fermi_level_per_eV_per_atom_of_its_element": {"Ta 5d": 0.85, "Mo 4d": 1.07, "S 3p": 0.14}}, "structure": {"cell": {"a": 5.684, "b": 9.848, "c": 6.395, "beta": 107.27}, "sites": [["Ta", "4b", 0, 0.1666, 0], ["Mo", "2a", 0.5004, 0, -0.0001], ["S", "2a", 0.0867, 0, 0.7462], ["S", "2a", 0.2558, 0, 0.2531], ["S", "4b", 0.0797, 0.3354, 0.7461], ["S", "4b", 0.2492, 0.3354, 0.2532]], "relaxed_in": "r²SCAN+rVV10", "starting_structure": "a calculated one from the Materials Project"}, "ground_state": {"method": "r²SCAN+rVV10", "program": "our DFT code", "energy_above_hull_meV_per_atom": 15, "magnetic_order": "antiferromagnetic"}, "notes_on_the_results": {"notes": ["Part of Ta 5d lies far down, among the s bands, which pull its lower mark down to −9.8 eV, and can pull its centre too, which comes out at −3.34 eV, so neither is given as a value.", "Part of Mo 4d lies far down, among the s bands, which pull its lower mark down to −8.0 eV, so that isn't given as a value.", "Within 1.5 eV of the Fermi level the density of states, per eV and atom and averaged over about 0.1 eV, is highest (1.05) at the lower end of that range. Within 1.5 eV of the Fermi level it is lowest (0.000) at the upper end of that range.", "The remaining notes are on the crystal's structure and ground state.", "Only some starts reach its moments, and DFT often gives such a metal moments that the real one lacks, so this one's may not be real."]}, "run_times": {"this_property": ["Our DFT code, r²SCAN+rVV10 single point with density of states (18 atoms, 168 k-points, 924-point k-mesh for the density of states, spin-polarised): 11 min on 16 vCPUs (AMD EPYC)."]}}